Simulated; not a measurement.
{"formula": "Ba3Lu4O9", "space_group": "R3", "property": "point defect", "of": {"defect": "Lu on Ba's site", "site": ["Ba", "3a", 0, 0, 0.1617]}, "method": {"name": "DD-RSH-CAM supercell at one k-point, with the atoms relaxed from where r²SCAN left them after a search in PBEsol, and corrected for its size, with r²SCAN's changes of energy in a larger supercell of 176 atoms", "program": "VASP 6.6.1, with our DFT code for the band gap and the permittivities, and pydefect 0.10.1 for the correction", "known_error": "This sort of defect wasn't checked systematically, but donors' levels deeper than 0.1 eV were 0.4 eV from measured ones on average, and anion vacancies' 0.2 eV; those tests had no larger supercell and no relaxation in the hybrid."}, "notes": ["In our tests on nine oxides of Zn, Cd or main-group metals, DD-RSH-CAM's gap was always wider than the measured one, by 0.7 eV on average. So this gap may be too wide, and levels may lie nearer one edge or both than is given.", "The remaining notes are on the crystal's structure and ground state.", "The gap in r²SCAN is typically 20 to 30% too narrow, by our tests."], "caution": "Some of these results are doubtful; see the notes after them.", "values": {"host_band_gap_eV": 6.42, "stable_charges": [1, -1], "transition_levels": [{"charges": "+1/-1", "above_valence_band_eV": 5.89, "below_conduction_band_eV": 0.53}]}, "structure": {"cell": {"a": 5.999, "c": 24.866}, "sites": [["Ba", "3a", 0, 0, 0], ["Ba", "3a", 0, 0, 0.1617], ["Ba", "3a", 0, 0, 0.5829], ["Lu", "3a", 0, 0, 0.2987], ["Lu", "3a", 0, 0, 0.4233], ["Lu", "3a", 0, 0, 0.7373], ["Lu", "3a", 0, 0, 0.8623], ["O", "9b", 0.0009, 0.5412, 0.5808], ["O", "9b", 0.0137, 0.443, 0.0247], ["O", "9b", 0.1134, 0.7646, 0.4683]], "relaxed_in": "r²SCAN", "starting_structure": "a calculated one from the Materials Project"}, "ground_state": {"method": "r²SCAN", "program": "our DFT code", "energy_above_hull_meV_per_atom": 0, "magnetic_order": "none"}, "notes_on_the_results": {"notes": ["Charges from +1 to −1 were calculated, in a supercell of 64 atoms whose images lie 10.8 Å apart. There, at one mean-value k-point, away from Γ, VASP relaxed 46 defect structures with PBEsol, and then, with r²SCAN, the best at each charge that the defect held. A relaxation stops, often at its first step in the second functional, once it is predicted to gain under 4 meV more in the first or 8 meV in the second, and that gain is counted. One that runs out of steps may have up to 50 meV left. The size correction (after Kumagai and Oba) uses a static permittivity of 19 to 45 by axis. Each of three sites of Ba had its own search through the charges. The numbers here are for the site Ba2, on which the defect costs least in r²SCAN, to within 0.05 eV, at a charge of 0.", "VASP then relaxed the perfect cell and four of the defect's structures in DD-RSH-CAM, on the same lattice. The perfect cell's atoms moved by up to 0.03 Å, which gained 0.07 eV, and the defect's structures were given the same moves beforehand. The valence-band top is the perfect cell's highest level, moved by r²SCAN's step from its k-point to the true top. The gap of 6.42 eV is DD-RSH-CAM's by our DFT code on r²SCAN's structure, plus the 0.13 eV by which relaxing widened it at the cell's k-point. DD-RSH-CAM's share of exact exchange falls from 100% at short range to 25% at long range, which is the inverse of the crystal's electronic permittivity, and is half way between at 0.3 Å.", "With r²SCAN, VASP also relaxed the states that are stable or nearly so in a larger supercell, of 176 atoms whose images lie 15.0 Å apart, and corrected them likewise. That changed their energies by +0.08 eV at +1, +0.23 eV at 0 and +0.20 eV at −1. DD-RSH-CAM wasn't run in that cell, and its energies at those charges are given the same changes.", "As the Fermi level rises through the gap, the defect's charge goes from +1 to −1. (+1/−1) lies 5.89 eV above the valence-band top and 0.53 eV below the conduction-band bottom. It takes more than one electron at once (negative U), and there the charge 0 lies 0.12 eV higher.", "Counting from the valence-band top, the study from r²SCAN's energies, in HSE06's gap of 5.0 eV, has (+1/−1) unsettled at 4.90 eV.", "At a charge of +1, it has 6 O at 2.32 Å, where Ba had 6 O at 2.70 to 2.74 Å, and lies 0.3 Å off the site, and 3 O atoms have moved 0.7 Å off their sites. At a charge of −1, it has 5 O at 2.27 to 2.50 Å, where Ba had 6 O at 2.70 to 2.74 Å (of which 1 O is now 3.90 Å away), and lies 0.4 Å off the site, and 4 O atoms have moved 0.6 to 0.8 Å off their sites.", "The defect's own relaxation in DD-RSH-CAM gained 0.05 eV at +1, 0.05 eV at 0 and 0.05 eV at −1.", "The following capture's numbers are only for information, and aren't settled, since one of its two states isn't counted as stable. At a charge of −1 the defect can capture a hole from the valence-band top, which frees 5.77 eV. The atoms then move, by 9.7 amu^½ Å in mass-weighted distance, and give 0.87 eV to phonons, so the emission peaks at 4.90 eV. Of that relaxation, 0.40 eV is the correction for the cell's size, mostly for the ions' polarisation beyond it. The motion and its forces are only those within the cell. By the forces that set off that motion, the phonons' mean energy is 45 meV, and so the Huang–Rhys factor is 19. That makes the band 0.47 eV wide at half its height in the cold, and 0.56 eV at 300 K. The two states' parabolas cross 6.9 eV up, which is the classical barrier to capture without light. Any error in DD-RSH-CAM's gap passes into these energies. This capture is at the level (0/−1), 5.77 eV above the valence-band top and 0.65 eV below the conduction-band bottom. That isn't among the levels above, since the state at a charge of 0 misses being stable by 0.12 eV where it comes nearest. In that state, with one unpaired electron and 53% of the atoms' spin on one Lu and one Ba, it has 6 O at 2.36 to 2.43 Å, where Ba had 6 O at 2.70 to 2.74 Å, and 3 O atoms have moved 0.7 Å off their sites.", "The levels on the other sites are only for information, and are from r²SCAN's energies in the first supercell, counted from HSE06's valence-band top. On Ba1 it costs 0.02 eV more in mid-gap, and has (+1/−1) unsettled at 4.83 eV. On Ba3 it costs 1.49 eV more in mid-gap, and has (+1/0) at 4.21 eV, though that isn't settled. On Ba3 the levels aren't settled, since at a charge of −2 and −3 the whole cell rearranged. Started from the same rearrangement, the perfect supercell gains nothing that matters in PBEsol, so the rearrangement is the defect's own, and reaches too far for this cell. So a lower state on another site may have been missed.", "These further numbers aren't settled. Another state at a charge of 0 isn't counted, since a carrier is held only weakly or loosely, and a distortion that wasn't calculated might trap it. If it is counted, then by DD-RSH-CAM's own states, at +1, 0 and −1, the uncounted state at a charge of 0 misses being stable by 0.08 eV.", "This Lu has its usual valence at a charge of +1, so at −1 the last electrons may be trapped on the host's atoms beside it. Only the nearest neighbours are listed, so longer bonds may be left out. An element's sites are numbered in the order in which the structure lists them."]}, "run_times": {"this_property": ["Our DFT code, r²SCAN DFPT permittivity and Born charges with their ground state (16 atoms, 49 k-points, further k-points of its own for the field's response): 17 s on 16 vCPUs (AMD EPYC).", "Our DFT code, RPA@r²SCAN dielectric matrix at one q-point with its ground state (16 atoms, 4 k-points, 1,078 empty bands, 150 eV screening cutoff): 29 s on 16 vCPUs (AMD EPYC).", "Our DFT code, DD-RSH-CAM single point (16 atoms, 25 k-points): 64 s on 16 vCPUs (AMD EPYC).", "Our DFT code, DD-RSH-CAM's screened stand-in single point with band energies (16 atoms, 25 k-points, bands at 5 k-points): 2.5 min on 16 vCPUs (AMD EPYC).", "Our DFT code, r²SCAN single point (16 atoms, 49 k-points): 20 s on 4 vCPUs (Intel Xeon Platinum 8124M).", "Our DFT code, HSE06 single point with band energies (16 atoms, 25 k-points, bands at 5 k-points): 68 s on 16 vCPUs (AMD EPYC).", "Our DFT code, r²SCAN single point with band energies (16 atoms, 81 k-points, bands at 4 k-points): 38 s on 4 vCPUs (Intel Xeon Platinum 8175M).", "Our DFT code, r²SCAN DFPT Γ-point phonons, permittivity and Born charges with their ground state (16 atoms, 49 k-points, further k-points of its own for the field's response): 44 s on 16 vCPUs (AMD EPYC).", "pydefect, finite-size charge corrections, 67 runs: 2 to 5 s each on 4 vCPUs, summing to 2.7 min.", "Its runs, timed or not, include those on the perfect crystal, and the semilocal search for the defect's structures."]}}